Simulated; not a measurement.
{"formula": "Rb3Cr2NpSe6", "space_group": "C2/m", "property": "refractive index and optical absorption", "method": {"name": "r²SCAN+rVV10 by independent particles, moved to HSE06's gap, without excitons, local fields, phonons or spin–orbit coupling", "program": "dft", "known_error": "We have no test on magnets, and in our tests on 54 other crystals with direct gaps over 1.2 eV, it missed the refractive index measured below the gap by 3% on average."}, "notes": ["Spin–orbit coupling, which is left out, splits a partly filled f shell, and may change the gap and this spectrum markedly.", "HSE06 can open a false gap in a magnetic chalcogenide, pnictide or intermetallic compound of V, Cr, Fe, Co or Ni that is really a metal, or make a real gap far too wide: in one of our tests three times the measured one.", "The onsets share the error of HSE06's gap. We have no test on such magnets, and in our tests on four magnetic dioxides of actinides HSE06 missed the measured gap by 0.3 eV on average.", "Coordinates of k are in the reciprocal axes of the conventional cell.", "The remaining notes are on the crystal's structure and ground state.", "A partly filled 5f shell has several states in r²SCAN, and a calculation can end in one that is up to 0.1 eV per atom above the lowest, with another gap and another ranking of the magnetic orders.", "The ground state's moments on neptunium are the spins alone, without the orbital moments that spin–orbit coupling brings. The real moments on neptunium, and their order, may be quite different, or they may vanish.", "r²SCAN puts the filled 5f levels of neptunium too high and the empty ones too low, so the real gap may be much wider than r²SCAN's.", "With spin–orbit coupling a gap in r²SCAN+rVV10 is usually too narrow, so it needn't be nearer the real one than the gap without.", "r²SCAN+rVV10 can choose the wrong magnetic order, or give one to a crystal that really has none."], "caution": "Some of these results are doubtful; see the notes after them.", "values": {"refractive_index_at_long_wavelengths": 2.68, "electronic_permittivity": 7.2, "refractive_index_at_589_nm": 2.07, "refractive_index_at_589_nm_by_polarisation": {"along a": 1.95, "along b": 2.0, "perpendicular to the ab plane": 2.52}, "birefringence_at_long_wavelengths": 0.449, "birefringence_at_589_nm": 0.568, "abbe_number": null, "onset_of_direct_absorption_at_1_per_μm_eV": 1.41, "onset_above_band_gap_eV": 0.1, "onset_of_direct_absorption_at_10_per_μm_eV": 1.48, "direct_absorption_at_589_nm_per_μm": 19, "efficiency_of_an_ideal_solar_cell_0.5_μm_thick_by_direct_absorption_percent": 30.0}, "structure": {"cell": {"a": 6.866, "b": 11.885, "c": 8.203, "beta": 106.35}, "sites": [["Rb", "2a", 0, 0, 0], ["Rb", "4g", 0, 0.3425, 0], ["Cr", "4h", 0, 0.167, 0.5], ["Np", "2d", 0, 0.5, 0.5], ["Se", "4i", 0.1981, 0, 0.6824], ["Se", "8j", 0.2438, 0.3184, 0.6858]], "relaxed_in": "r²SCAN+rVV10", "starting_structure": "a calculated one from the Alexandria database"}, "ground_state": {"method": "r²SCAN+rVV10", "program": "dft", "energy_above_hull_meV_per_atom": 44, "magnetic_order": "ferromagnetic", "kind_of_order_is_decided_in_this_method": false}, "notes_on_the_results": {"notes": ["Every transition is moved up by 0.83 eV, which makes the least direct gap 1.41 eV, as in HSE06. The band gap in HSE06 is 1.31 eV, and without phonons nothing is absorbed between the two.", "The transition across r²SCAN+rVV10's least direct gap, at the zone-boundary point k = (0, 1, 0), is weak: its Kane energy 2|p|²/m is 0.23 eV, as a mean over polarisations. The first transition at that point whose mean Kane energy is 1 eV or more lies 2.01 eV higher. But absorption is strong just above that gap, so the transition across the least direct gap doesn't describe the edge.", "Some polarisation reaches 1 per μm at 1.41 eV, and at 1.56 eV all of them do, a spread of 0.15 eV. The first polarisation lies along a and the last perpendicular to the ab plane, 88° apart.", "Up to 8 eV, the mean ε₂, smoothed by 0.1 eV, has peaks of 5.6 at 1.6 eV, 6.6 at 4.2 eV and 6.7 at 4.9 eV.", "Light of 589 nm lies above the direct gap, so the index there is the real part of a complex one, which we haven't tested and which can change fast with the wavelength. The mean index doesn't rise from 656 nm to 486, where it is 2.84 and 2.56, so it has no Abbe number.", "Sunlight (AM1.5G) offers 35.6 mA/cm² above the band gap of 1.31 eV, of which a film 500 nm thick on a mirror, with no reflection at its front, absorbs 32.2 by direct transitions. With only the radiative loss of a perfect absorber with that gap, a film's efficiency would be 30.0%. That is as uncertain as the absorption near the edge.", "The shift exceeds the gap that it corrects, so the strength of the absorption near the edge is uncertain. Where that absorption is strong, the index is uncertain too, even at long wavelengths. In a magnet one shift for all transitions is crude, and those within an ion's own shell, which colour many such crystals, are missing. With Np, spin–orbit coupling could lower the edge by anything from almost nothing to about 1.2 eV, and no value from this spectrum is corrected for that. If p, d or f levels of Np form a band edge, spin–orbit coupling mixes them, which can brighten a weak or forbidden transition, though not one that parity forbids, and can shrink the spread between polarisations. r²SCAN+rVV10 misplaces the f levels of Np, so the transitions from or to them are unreliable.", "The remaining notes are on the crystal's structure and ground state.", "The magnetic order is undecided, since the lowest states are too close to rank with confidence.", "The gap depends on the order: in r²SCAN+rVV10 and on the same k-points, another state, with opposed spins and no net moment, has a gap that is 0.12 eV wider."]}, "run_times": {"this_property": ["HSE06 single point with band energies, 2 runs (12 atoms, 3×3×3 k-mesh, bands at 9 k-points, spin-polarised): 6.2 to 8.0 min each on 16 vCPUs (Intel Xeon).", "PBEsol+U single point, 2 runs (12 atoms, 12 k-points, spin-polarised): 22 to 52 s each on 4 vCPUs (Intel Xeon).", "PBEsol+U search for the lowest filling of the orbitals (12 atoms, 12 k-points, spin-polarised, light settings): 87 s on 4 vCPUs (Intel Xeon).", "r²SCAN+rVV10 single point with independent-particle optics, 2 runs (12 atoms, 128 k-points, spin-polarised): 2.4 min (1 k-point for the optics, 41 empty bands) and 14 min (80 empty bands, k·p interpolation between the k-points) on 16 vCPUs (Intel Xeon).", "Together these used 8.2 vCPU-hours."]}}